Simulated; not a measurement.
{"formula": "YFeW2O8", "space_group": "P-1", "property": "Bader charges", "method": {"name": "r²SCAN+U (U = 2.5 eV on Fe and 3 eV on W), with Bader's analysis of the density", "program": "our DFT code", "known_error": "In our tests on over 100 crystals, our DFT code's and VASP's mean charges of an element differed by 0.01 e in the median, and by about 0.3 e at most, in perchlorates, where our DFT code's match a calculation with all the electrons."}, "notes": ["Sites are numbered by element in the order of the structure's list, and are given only where an element's atoms differ by 0.05 e or more.", "A Bader charge is not an oxidation state: in a salt it's usually smaller, and in an alloy it also counts how the atoms share the space.", "Our own script averages the atoms' charges, and gives any maximum of the density on a bond between two like atoms of a non-metal or metalloid to those atoms.", "The values leave out spin–orbit coupling.", "The remaining notes are on the crystal's structure and ground state.", "The gap in r²SCAN+U may be too narrow, but a U on Mo or W can also open a gap in a crystal that is really a metal.", "The magnetic orders were compared without spin–orbit coupling, which is strong on W, and can change which is lowest.", "r²SCAN+U can choose the wrong magnetic order, or give one to a crystal that really has none."], "caution": "The crystal's structure or ground state is in some doubt; see the notes after the results.", "values": {"mean_charges_e": {"Y": 2.29, "Fe": 1.52, "W": 3.01, "O": -1.23}, "charges_of_unlike_sites_e": {"W1": 2.85, "W2": 3.17, "O1": -1.3, "O2": -1.26, "O3": -1.16, "O4": -1.24, "O5": -1.12, "O6": -1.24, "O7": -1.28, "O8": -1.23}, "mean_basin_volumes_Å3": {"Y": 12.1, "Fe": 10.3, "W": 9.4, "O": 12.9}}, "structure": {"cell": {"a": 5.047, "b": 5.713, "c": 10.049, "alpha": 90.96, "beta": 84.73, "gamma": 88.66}, "sites": [["Y", "2i", 0.229, 0.2067, 0.2613], ["Fe", "2i", 0.2507, 0.2018, 0.7348], ["W", "2i", 0.2456, 0.6812, 0.4898], ["W", "2i", 0.2497, 0.6807, 0.0063], ["O", "2i", 0.0237, 0.4429, 0.6217], ["O", "2i", 0.0447, 0.3905, 0.0951], ["O", "2i", 0.0811, 0.8706, 0.1331], ["O", "2i", 0.1275, 0.9134, 0.6157], ["O", "2i", 0.3998, 0.8778, 0.8884], ["O", "2i", 0.3913, 0.8725, 0.3526], ["O", "2i", 0.4548, 0.3865, 0.4036], ["O", "2i", 0.4667, 0.4089, 0.891]], "relaxed_in": "r²SCAN+U (U = 2.5 eV on Fe and 3 eV on W)", "starting_structure": "a calculated one from the Materials Project"}, "ground_state": {"method": "r²SCAN+U", "program": "our DFT code", "energy_above_hull_meV_per_atom": 32, "magnetic_order": "antiferromagnetic"}, "notes_on_the_results": {"notes": ["The remaining notes are on the crystal's structure and ground state.", "A U works against bonds between atoms of Mo or W, and favours moments in their place: in our tests with r²SCAN, it removed the pairs of MoO₂'s measured structure, and took the real La₂Mo₂O₇ from 9 to 67 meV per atom above the hull. Here such atoms have moments and lie near enough to bond, so those moments, the structure and any gap may be false, and the crystal may seem more stable than it is."]}, "run_times": {"this_property": ["Our DFT code, r²SCAN+U single point with Bader charges (48 atoms, 80 k-points, spin-polarised): 6.2 min on 16 vCPUs (AMD EPYC)."]}}